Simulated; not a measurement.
{"material": "amorphous Ge₂₈Se₅₅Te₁₇", "nominal_atomic_percent": {"Ge": 28.0, "Se": 55.0, "Te": 17.0}, "how_its_cells_were_made": "A learned potential (a NEP) cooled 6 melts of about 100 atoms (starting temperature 1200 K) at 0.7 K/ps, under 0.3 GPa, and another, PET-MAD, annealed them. VASP, in r²SCAN+rVV10 without spin, then relaxed each glass's atoms and volume at 0 K. The melts were cooled under a load, which was chosen to bring six trial glasses near their measured densities. So fast a quench leaves more disorder than a real glass has, and the composition may really crystallise or unmix.", "cell": "Number 1 of 6. One cell's values scatter about the glass's.", "atoms_in_the_cell": {"Ge": 28, "Se": 55, "Te": 17}, "structure": {"method": "A learned potential's quench, last relaxed in r²SCAN+rVV10 by our DFT code.", "cubic_cell_side_angstrom": 14.562, "positions_angstrom": {"Ge": [[13.11, 0.43, 3.94], [9.39, 12.05, 12.1], [9.5, 6.96, 3.89], [1.13, 2.99, 5.17], [12.27, 3.59, 13.64], [6.75, 7.98, 8.95], [7.26, 10.37, 14.17], [6.34, 9.28, 2.6], [3.92, 0.69, 5.62], [2.23, 7.52, 9.74], [7.42, 3.35, 5.63], [7.05, 5.03, 11.08], [13.11, 0.76, 11.92], [12.16, 5.4, 5.9], [8.61, 11.32, 8.5], [6.05, 12.78, 2.13], [6.48, 6.01, 3.73], [9.97, 0.02, 10.08], [2.74, 14.46, 12.68], [2.97, 10.58, 13.37], [6.59, 0.03, 8.08], [10.83, 2.33, 4.76], [0.57, 8.33, 12.83], [5.27, 2.85, 13.43], [0.03, 10.49, 5.24], [3.12, 14.56, 9.0], [11.93, 8.91, 5.36], [8.64, 4.33, 13.54]], "Se": [[4.71, 7.55, 3.48], [14.39, 3.78, 0.18], [11.53, 7.33, 7.12], [8.78, 1.01, 8.28], [10.59, 4.73, 0.28], [8.69, 14.33, 12.04], [0.56, 0.66, 5.18], [8.13, 6.51, 2.02], [11.25, 0.07, 5.36], [12.84, 8.15, 13.45], [13.95, 8.44, 4.2], [8.61, 3.22, 11.42], [3.04, 2.69, 6.62], [5.06, 0.61, 12.76], [4.83, 4.37, 11.64], [0.99, 10.3, 11.63], [3.5, 5.74, 8.84], [10.53, 12.14, 9.87], [5.6, 3.89, 3.99], [4.64, 11.2, 3.18], [8.92, 8.99, 8.81], [11.54, 5.75, 3.63], [3.22, 0.36, 3.33], [12.56, 2.59, 3.13], [2.08, 3.36, 2.97], [5.65, 8.07, 11.06], [9.25, 12.0, 6.38], [7.44, 5.67, 8.83], [7.1, 3.16, 0.37], [9.4, 9.73, 0.48], [12.92, 4.42, 11.5], [10.1, 9.25, 3.93], [5.61, 8.86, 0.19], [5.01, 1.47, 9.17], [3.41, 13.32, 6.96], [3.27, 3.1, 0.08], [8.12, 12.48, 3.21], [3.56, 9.25, 10.8], [11.79, 1.51, 10.0], [12.5, 11.04, 6.23], [6.5, 12.61, 14.38], [11.03, 3.56, 6.82], [5.31, 0.51, 2.28], [7.79, 6.43, 12.84], [13.94, 5.83, 1.38], [7.93, 6.46, 5.6], [13.47, 13.0, 11.77], [1.9, 8.7, 0.21], [0.58, 8.34, 8.21], [8.83, 2.79, 3.68], [13.34, 13.05, 2.55], [3.08, 12.99, 10.78], [1.13, 6.41, 11.5], [11.74, 1.28, 13.79], [7.74, 10.37, 11.83]], "Te": [[1.83, 10.3, 7.11], [10.74, 11.73, 14.28], [4.03, 6.63, 6.46], [6.96, 11.3, 5.19], [2.08, 12.96, 0.08], [5.07, 9.04, 7.26], [10.98, 5.83, 10.69], [0.67, 0.94, 8.81], [6.34, 12.27, 9.26], [3.1, 5.7, 0.03], [1.69, 5.85, 2.49], [0.95, 12.1, 3.41], [12.07, 8.36, 11.06], [14.14, 13.09, 9.22], [0.18, 5.16, 6.28], [6.53, 0.54, 5.49], [0.94, 1.93, 12.42]]}}, "density": {"method": "The volume that VASP's r²SCAN+rVV10 gave after the learned potential's quench.", "known_error": "It was about 4% under the measured density in 32 chalcogenide glasses and films.", "g_per_cm3": 4.6}, "thermal_conductivity": {"method": "Calculated by the harmonic theory of Allen and Feldman, in r²SCAN+rVV10 without spin, by our plane-wave PAW DFT code. That relaxed the cell's atoms again at its volume, to 0.003 eV/Å, and found its force constants by perturbation theory, at 300 eV and Γ. They were interpolated to 4×4×4 wavevectors, with the long-ranged forces of the Born charges. A mode's diffusivity sums its couplings to the others by the heat flux, and we gave that sum's delta function a Gaussian's standard deviation of 0.37 meV, which is four spacings of the lower half of the modes. The modes have Bose–Einstein statistics, and the structure is frozen at every temperature. Anharmonicity, the long free paths of sound waves, any electrons' heat and a film's interfaces are left out.", "known_error": "It usually reads low, and it failed its check on changes. For about 35 chalcogenide glasses and films at room temperature, it gave a median of about 0.75 of the measured value, and 0.6 to 1.15 for eight in ten. Most bulk selenides read about 0.7, as did Ge₂Sb₂Te₅, the best-measured film, while one laboratory's films and two Te-rich glasses mostly read high. It followed the changes among bulk Ge–Ga–Se glasses, but among like tellurides it did worse than assuming none. Other temperatures are unchecked, and many such glasses soften or crystallise below 600 K.", "at_300_k_w_per_m_k": 0.136, "along_x_y_and_z_at_300_k_w_per_m_k": [0.155, 0.132, 0.122], "by_temperature_w_per_m_k": {"100 K": 0.123, "150 K": 0.13, "200 K": 0.134, "250 K": 0.135, "300 K": 0.136, "400 K": 0.137, "500 K": 0.138, "600 K": 0.138}}, "dielectric_response": {"method": "Perturbation theory in r²SCAN+rVV10 by our DFT code, on one shifted k-point, with the ions' part from the harmonic modes at Γ. One soft mode can dominate that part in a cell.", "known_error": "These weren't checked against measurements, and defect levels in a quenched cell's gap can inflate them. In 99 chalcogenide cells the electronic constant was a median 6% above that of a method in VASP, and the static one 9%.", "electronic_dielectric_constant": 8.17, "static_dielectric_constant": 12.3, "mean_born_charges_e": {"Ge": 2.43, "Se": -1.29, "Te": 0.16}}, "run_times": ["r²SCAN+rVV10 relaxation, perturbation theory with a field and Allen–Feldman sums in our DFT code (100 atoms): 968 s on 16 vCPUs (AMD EPYC)."]}